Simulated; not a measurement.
{"title": "Selective deposition: the packing of a layer of Si(nPr)(OMe)₃ [trimethoxy(propyl)silane] on β-Si₃N₄(0001) with 6.0 OH and 6.0 NH per nm²", "series": [{"series": "Selective deposition: a layer of Si(nPr)(OMe)₃ [trimethoxy(propyl)silane] on each surface", "what_changes": "the surface"}, {"series": "Selective deposition: a layer of each inhibitor on β-Si₃N₄(0001) with 6.0 OH and 6.0 NH per nm²", "what_changes": "the inhibitor"}], "layer": "a layer of SiC₅H₁₃O₂ from Si(nPr)(OMe)₃, held by Si–O bonds, in place of some of the face's H", "equation": "Si(nPr)(OMe)₃ + H* → SiC₅H₁₃O₂* + CH₄O", "notation": "A star marks what is bound to the surface.", "method": {"slab": "The slab was cut from the bulk crystal, with five atomic planes. Its lowest layers are held at the bulk's places, and their cut bonds are capped with H. Its top was annealed with the learned potential PET-MAD-S 1.6, and r²SCAN+rVV10 then chose among several forms. For this record DFT relaxed all but the 60 held atoms of the slab's 150 (Si₄₅N₆₀H₃₆O₉), in a periodic cell of 13.16 by 13.16 Å at 120° (1.50 nm²) that is 27.5 Å high.", "dft": "Plane-wave PAW DFT, with a cutoff of 540 eV (around which the plane waves fade out), the Γ point alone, Gaussian smearing of 0.01 eV and a dipole correction. Each gas is one molecule in a box, at the same cutoff. Structures were converged on r²SCAN+rVV10's own forces, nearly always to 0.04 eV/Å, and to 0.1 unless a doubt says otherwise, by our optimiser, in which a learned potential only chooses the next point. Each energy is then a single point with a search for lower electronic states, magnetic ones included. The values in HSE06-D3(BJ), optB88-vdW, rev-vdW-DF2 and ωB97M-V are such single points on r²SCAN+rVV10's structures, and not those methods' own minima or saddles.", "form": "Its form is the product of a first reaction on the clean face: exchange of its OMe with the face's O–H.", "search": "Molecules were added one at a time, from 333 starts in all, which the potential PET-MAD (PET-MAD-S 1.6, learned from r²SCAN without spin), with D3(BJ) added, relaxed and ranked. In that search each took the lowest site that was left, and the earlier ones kept theirs, though DFT may have preferred other sites at each coverage. The best were also annealed from 450 K with a second learned potential. At each listed coverage DFT took a few steps from the best few of each search, and relaxed the lowest. A lower packing may exist."}, "known_errors": ["This method's transition states missed our check against measurements: r²SCAN+rVV10 put 18 of 19, mostly of small molecules on silicon and metals, lower against the gas than experiments do, and was off by 0.38 eV on average (76% of their mean size, or 3.7 decades in a rate at 250 °C), and rev-vdW-DF2 by 0.30 eV (59%). A second check judged r²SCAN+rVV10's mean errors by pass marks that we fixed beforehand. Its measurements are mostly of small molecules, and its desorptions mostly of weakly bound ones, near 200 K. The 55 free-energy barriers to desorption from metals were 22% off, mostly too high, which passes, but is no better than guessing one value for all (rev-vdW-DF2 was 30% off, mostly too low, and misses). Without Au and Ag r²SCAN+rVV10's error is 32%, which would miss. The 31 on bare oxides and graphite were 18% off, which passes (rev-vdW-DF2 was 29% off, and misses). The 20 prefactors of desorption were 1.5 decades off, mostly too high, which only just passes, but is no better than guessing one value for all. The 16 free-energy barriers to a first reaction on metals were 26% off, mostly too low, which misses (rev-vdW-DF2 was 26% off, mostly too low, and misses). The 14 free-energy barriers to a layer's decomposition on metals were 51% off, mostly too high, which misses, and is no better than guessing one value for all (rev-vdW-DF2 was 50% off, and misses). The worst was four times too high, in a perfect layer that left its fragments no free site, and 3 more layers gave no value. The 10 chances that a precursor reacts at a collision were 4.2 decades off, too high in 8, which misses, and is no better than guessing one value for all (rev-vdW-DF2 was 4.0 decades off, too high in 8, and misses). About half of those references are our estimates from the dose that saturates a face, whereas the calculation is for its best site. The 12 chances that H₂ or CH₄ reacts at a collision with a metal were 1.6 decades off, too high in 12, which passes (rev-vdW-DF2 was 1.0 decades off, too high in 10, and passes). The 43 full layers' densities were 27% off, which misses. On metals the outcome was right for 42 of 43 molecules that react on heating, and 18 of 27 that leave whole, which misses. Another 5 of its slowest cases hadn't ended. No rate was checked for a precursor of Mo, Ru or Hf, on a native oxide, or for any precursor on a layer.", "Of 30 random early layers that were searched again, twice as hard and from another seed, 28 (nine on conductors) were compared in r²SCAN+rVV10, as the other two had since been given another form. The full layer's count changed in 10 (36%), by one molecule in seven and by two in three, so its density is rough. At the same coverage the mean energy of adding moved by 0.05 eV on average (4% of its mean size), either way. The first molecule's moved by over 0.1 eV in five, and by 0.69 eV (32%) at most.", "The crystal's own narrow channels run straight through the slab, to its held back. Its lowest empty level lies at its back.", "Every molecule takes one form, that of the first on the clean face, and counts only if it lies about as close to the face as that. Later reactions, such as further bonds to the face or cross-links, are left out, as are the barriers to adding each molecule. The cell holds a whole number of molecules, so the density comes in steps of 0.67 per nm². A real layer has disorder and gaps that so small a cell can't show.", "Energies are electronic ones, extrapolated to no smearing, with no zero-point, thermal or entropy terms and no spin–orbit coupling. They hold for this slab and coverage, and the slab's size wasn't varied for this case.", "These are calculated steps on ideal slabs, and no forecast of whether or where a film grows, even where the methods agree. A rule that we built on such steps called 22 of 50 published cases of selective deposition rightly (44%), where always saying “no selectivity” gets 25.", "The hydroxylated Si₃N₄ slab isn't in its lowest form. The values here count from the slab as it was prepared, unless they say otherwise."], "coverages": {"about": "An energy of adding is the equation's, for each molecule that was added since the row before, and is negative where that is favourable. Heights are those of each molecule's top atom above the clean face's four highest heavy atoms. The hidden share and the widest opening (a circle's diameter) are of the molecules' van der Waals spheres, seen from straight above. The spacing is the mean distance to the nearest molecule's foot. Charges are Bader's, for each molecule's largest fragment. All but the energies are r²SCAN+rVV10's.", "in_order": [{"molecules": 0, "per_nm2": 0.0, "protons_on_the_face": {"N–H": 9, "O–H": 9}, "dipole_e_Å": -1.21, "levels_from_the_vacuum_eV": {"highest_filled": -6.61, "lowest_empty": -1.93}}, {"molecules": 1, "per_nm2": 0.7, "energy_of_adding_eV": {"r²SCAN+rVV10": -0.86, "rev-vdW-DF2": -0.72, "optB88-vdW": -0.98, "HSE06-D3(BJ)": -0.93, "ωB97M-V": -0.99}, "bonds_to_the_face": {"Si–O": {"for_each_molecule": 1.0, "mean_Å": 1.63}}, "hydrogen_bonds": {"the face's O–H to its O": {"for_each_molecule": 2.0, "mean_Å": 1.93}}, "heights_Å": [3.6], "spacing_Å": 13.2, "hidden_share": 0.33, "widest_opening_Å": 8.5, "charge_e": 0.88, "protons_on_the_face": {"N–H": 9, "O–H": 8}, "dipole_e_Å": -0.46, "levels_from_the_vacuum_eV": {"highest_filled": -5.71, "lowest_empty": -1.02}}, {"molecules": 2, "per_nm2": 1.3, "bonds_to_the_face": {"Si–O": {"for_each_molecule": 1.0, "mean_Å": 1.62}}, "hydrogen_bonds": {"the face's N–H to its O": {"for_each_molecule": 0.5, "mean_Å": 2.12}, "the face's O–H to its O": {"for_each_molecule": 1.0, "mean_Å": 1.86}}, "heights_Å": [3.5, 4.9], "spacing_Å": 7.6, "hidden_share": 0.64, "widest_opening_Å": 5.5, "charge_e": 0.86, "protons_on_the_face": {"N–H": 9, "O–H": 7}, "dipole_e_Å": -0.06, "levels_from_the_vacuum_eV": {"highest_filled": -5.23, "lowest_empty": -0.54}}, {"molecules": 3, "per_nm2": 2.0, "is": "the full layer", "bonds_to_the_face": {"Si–O": {"for_each_molecule": 1.0, "mean_Å": 1.62}}, "hydrogen_bonds": {"the face's N–H to its O": {"for_each_molecule": 0.7, "mean_Å": 2.17}, "the face's O–H to its O": {"for_each_molecule": 0.7, "mean_Å": 1.97}}, "heights_Å": [3.5, 4.5, 4.5], "spacing_Å": 6.7, "hidden_share": 0.93, "widest_opening_Å": 1.1, "charge_e": 0.85, "protons_on_the_face": {"N–H": 9, "O–H": 6}, "dipole_e_Å": -0.1, "levels_from_the_vacuum_eV": {"highest_filled": -5.28, "lowest_empty": -0.6}}, {"molecules": 4, "per_nm2": 2.7, "is": "one more than the full layer", "bonds_to_the_face": {"Si–O": {"for_each_molecule": 1.0, "mean_Å": 1.62}}, "hydrogen_bonds": {"the face's N–H to its O": {"for_each_molecule": 0.2, "mean_Å": 2.08}, "the face's O–H to its O": {"for_each_molecule": 0.5, "mean_Å": 1.9}}, "heights_Å": [4.5, 5.1, 5.7, 6.2], "spacing_Å": 4.8, "hidden_share": 0.98, "widest_opening_Å": 0.9, "charge_e": 0.84, "protons_on_the_face": {"N–H": 9, "O–H": 5}, "dipole_e_Å": 0.22, "levels_from_the_vacuum_eV": {"highest_filled": -4.88, "lowest_empty": -0.42}}]}, "full_layer": {"criterion": "By our own criterion the layer is full once further molecules would each gain over 0.5 eV less than the first, on average. That is the least limit that we use.", "molecules": 3, "per_nm2": 2.0, "count_by_each_method_among_the_listed_coverages": {"r²SCAN+rVV10": 3, "rev-vdW-DF2": 3, "optB88-vdW": 3, "HSE06-D3(BJ)": 3, "ωB97M-V": 3}}, "values": [{"quantity": "the energy of adding the first molecule", "eV": {"r²SCAN+rVV10": -0.86, "rev-vdW-DF2": -0.72, "optB88-vdW": -0.98, "HSE06-D3(BJ)": -0.93, "ωB97M-V": -0.99}, "agreement": "The slab's 5 methods with dispersion agree on the sign, and span 0.27 eV, or 31% of r²SCAN+rVV10's value."}, {"quantity": "the mean energy of adding a molecule, up to the full layer", "eV": {"r²SCAN+rVV10": -0.83, "rev-vdW-DF2": -0.7, "optB88-vdW": -1.01, "HSE06-D3(BJ)": -0.93, "ωB97M-V": -0.99}, "agreement": "The slab's 5 methods with dispersion agree on the sign, and span 0.31 eV, or 37% of r²SCAN+rVV10's value."}], "structure": {"about": "The full layer as r²SCAN+rVV10 relaxed it, in Å, without the hydrogens on carbon. The vacuum lies along +z.", "cell_in_the_plane": [[13.16, 0.0], [-6.58, 11.4]], "molecules": ["Si 0.07 5.81 15.78; C -3.22 3.40 16.76; C -1.97 3.88 16.05; C -1.55 5.28 16.50; C -0.02 8.25 16.82; O 0.18 7.45 15.64; C 1.74 4.05 16.97; O 1.35 5.40 16.71", "Si 6.07 1.01 15.74; C 5.81 4.61 17.92; C 6.42 3.48 17.10; C 5.38 2.46 16.65; C 8.44 0.01 16.79; O 7.03 0.14 16.72; C 3.86 -0.37 16.24; O 4.84 0.02 15.27", "Si 6.17 8.84 15.83; C 7.20 11.45 17.92; C 6.20 11.58 16.78; C 5.35 10.33 16.55; C 8.21 7.29 16.71; O 7.25 8.32 16.93; C 3.99 7.39 16.38; O 5.05 7.69 15.46"], "atoms_of_the_face_that_they_are_bonded_to": "O 0.19 5.16 14.31; O 6.83 1.42 14.38; O 6.87 9.09 14.39"}, "notes_on_the_results": {"doubts": ["By r²SCAN+rVV10 this form wouldn't be taken up in 100 s at 100 Pa and then stay for a second, between 100 and 300 °C, so the layer may not form."]}, "run_times": ["search for a layer's packing with the learned potential PET-MAD and D3(BJ), 5 runs (171 to 255 atoms): 502 to 1,095 s each on 32 vCPUs (AMD EPYC).", "r²SCAN+rVV10 relaxation, with the learned potential PET-MAD choosing the steps, 3 runs (150 to 190 atoms): 29 to 319 s each on 16 vCPUs (AMD EPYC, Intel Xeon).", "r²SCAN+rVV10 single point, with a search for lower electronic states, 7 runs (150 to 230 atoms): 57 to 314 s each on 16 vCPUs (AMD EPYC, Intel Xeon).", "anneals by molecular dynamics, and relaxations with a learned potential, and not DFT, 4 runs (170 to 230 atoms): 66 to 153 s each on one shared H100.", "r²SCAN+rVV10 start of a relaxation, with the learned potential PET-MAD choosing the steps, 20 runs (170 to 230 atoms): 27 to 218 s each on 16 vCPUs (AMD EPYC, Intel Xeon).", "r²SCAN+rVV10 relaxation of a molecule in the DFT code, with the learned potential PET-MAD choosing the steps, 2 runs (6 to 26 atoms): 49 to 137 s each on 8 vCPUs (Intel Xeon).", "r²SCAN+rVV10 single point of a molecule in the DFT code, with a search for lower electronic states, 2 runs (6 to 26 atoms): 55 to 79 s each on 8 vCPUs (AMD EPYC, Intel Xeon).", "search for a layer's weakest molecule with the learned potential PET-MAD and D3(BJ) (213 atoms): 87 s on 16 vCPUs (Intel Xeon).", "rev-vdW-DF2 single point, with a search for lower electronic states, 6 runs (150 to 230 atoms): 48 to 112 s each on 16 vCPUs (AMD EPYC, Intel Xeon).", "optB88-vdW single point, with a search for lower electronic states, 6 runs (150 to 230 atoms): 46 to 177 s each on 16 vCPUs (AMD EPYC, Intel Xeon).", "HSE06-D3(BJ) single point, with a search for lower electronic states, 6 runs (150 to 230 atoms): 15 to 18 s each on one H100.", "ωB97M-V single point, with a search for lower electronic states, 6 runs (150 to 230 atoms): 27 to 41 s each on one H100.", "rev-vdW-DF2 single point of a molecule in the DFT code, with a search for lower electronic states, 2 runs (6 to 26 atoms): 21 to 47 s each on 8 vCPUs (AMD EPYC, Intel Xeon).", "optB88-vdW single point of a molecule in the DFT code, with a search for lower electronic states, 2 runs (6 to 26 atoms): 22 to 48 s each on 8 vCPUs (Intel Xeon).", "HSE06-D3(BJ) single point of a molecule in the DFT code, with a search for lower electronic states (26 atoms): 10 s on one H200.", "ωB97M-V single point of a molecule in the DFT code, with a search for lower electronic states (26 atoms): 22 s on one H100.", "HSE06-D3(BJ) single point of a molecule in the DFT code, with a search for lower electronic states (6 atoms): 24 s on 8 vCPUs (Intel Xeon).", "ωB97M-V single point of a molecule in the DFT code, with a search for lower electronic states (6 atoms): 55 s on 8 vCPUs (Intel Xeon)."]}